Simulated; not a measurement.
{"formula": "Fe2CoPdN", "space_group": "P4/mmm", "property": "magnetic ground state among collinear orders", "method": {"name": "r²SCAN", "program": "dft", "known_error": "On metals of V to Ni other than oxides and halides in our tests, it told rightly whether a magnet has a net moment or is an antiferromagnet in 82 of 96, made strong magnets' net moments 14% too large on average, and gave moments to 13 of 22 that have no magnetic order. Its competing phases and elements may have used any of our builds. Put on one zero, their energies agreed within 0.13 meV per atom in nine of ten, but about one magnetic run in fifty ended in another state."}, "notes": ["The moments are spins alone, and a site's is that within a sphere whose radius is about 0.4 of its atom's shortest bond.", "Moments that are too large can reverse the polarisation's sign, as they do in iron.", "In our tests r²SCAN made most magnetic metals' net moments too large, a few by over half. A weak moment can be several times too large, and even a large one may not be real."], "caution": "Some of these results are doubtful; see the notes after them.", "structure": {"cell": {"a": 3.866, "c": 3.761}, "sites": [["Fe", "2e", 0, 0.5, 0.5], ["Co", "1a", 0, 0, 0], ["Pd", "1c", 0.5, 0.5, 0], ["N", "1b", 0, 0, 0.5]], "relaxed_in": "r²SCAN", "starting_structure": "a calculated one from the Open Quantum Materials Database"}, "values": {"magnetic_order": "ferromagnetic", "kind_of_order_is_decided_in_this_method": true, "net_moment_μB_per_formula_unit": 7.78, "magnetisation_T": 1.61, "site_moments_μB": {"Fe": 2.79, "Co": 1.59, "Pd": 0.37, "N": 0.05}, "spin_polarisation_at_fermi_level_percent": -74, "list_of_orders": [{"order": "parallel spins", "energy_meV_per_magnetic_atom": 0}, {"order": "spins opposed in 1/4 of the Co–Fe pairs at 2.70 Å, 1/4 of the Fe–Fe pairs at 2.73 Å, half of the Co–Co pairs at 3.76 Å and half of the bridged Fe–Fe pairs at 3.87 Å", "energy_meV_per_magnetic_atom": 114}, {"order": "spins opposed in 1/4 of the Co–Fe pairs at 2.70 Å, half of the Fe–Fe pairs at 2.73 Å, none of the Co–Co pairs at 3.76 Å and half of the bridged Fe–Fe pairs at 3.87 Å", "energy_meV_per_magnetic_atom": 119}, {"order": "Co opposed to Fe (spins opposed in all of the Co–Fe pairs at 2.70 Å, none of the Fe–Fe pairs at 2.73 Å, none of the Co–Co pairs at 3.76 Å and none of the bridged Fe–Fe pairs at 3.87 Å)", "energy_meV_per_magnetic_atom": 166}, {"order": "spins opposed in half of the Co–Fe pairs at 2.70 Å, half of the Fe–Fe pairs at 2.73 Å, all of the Co–Co pairs at 3.76 Å and all of the bridged Fe–Fe pairs at 3.87 Å", "energy_meV_per_magnetic_atom": 191}]}, "ground_state": {"method": "r²SCAN", "program": "dft", "energy_above_hull_meV_per_atom": 31}, "notes_on_the_results": {"notes": ["By their coarse meshes of k-points, the list's energies can be several meV off.", "The polarisation is averaged over about 0.1 eV, and is negative since it favours the minority spin.", "The pairs that N bridges at over 140° are Co–N–Co at 3.76 Å (180°); and Fe–N–Fe at 3.87 Å (180°).", "This is the lowest state found from 11 collinear starts. The list's distances and energies, per Fe or Co atom, are from rougher runs with fewer k-points, on the structure relaxed from parallel spins. With the two compared states relaxed and with the full k-points, the best other state (spins opposed in 1/4 of the Co–Fe pairs at 2.70 Å, half of Fe–Fe at 2.73 Å, none of Co–Co at 3.76 Å and half of bridged Fe–Fe at 3.87 Å) lies 100 meV per Fe or Co atom higher. The list leaves out further states, from +134 up."]}}